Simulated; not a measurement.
{"formula": "AgBSe2", "space_group": "P-1", "property": "Bader charges", "method": {"name": "r²SCAN+rVV10, with Bader's analysis of the density", "program": "our DFT code", "known_error": "In our tests on over 100 crystals, our DFT code's and VASP's mean charges of an element differed by 0.01 e in the median, and by about 0.3 e at most, in perchlorates, where our DFT code's match a calculation with all the electrons."}, "notes": ["A Bader charge is not an oxidation state: in a salt it's usually smaller, and in an alloy it also counts how the atoms share the space.", "Our own script averages the atoms' charges, and gives any maximum of the density on a bond between two like atoms of a non-metal or metalloid to those atoms.", "The remaining notes are on the crystal's structure and ground state.", "r²SCAN+rVV10 puts Cu's and Ag's filled d levels too high, so such a compound's gap is typically 0.6 to 1.1 eV too narrow, and can close."], "caution": "The crystal's structure or ground state is in some doubt; see the notes after the results.", "values": {"mean_charges_e": {"Ag": 0.31, "B": 0.84, "Se": -0.58}, "mean_basin_volumes_Å3": {"Ag": 21.4, "B": 7.5, "Se": 32.3}}, "structure": {"cell": {"a": 4.411, "b": 7.189, "c": 7.056, "alpha": 59.59, "beta": 85.59, "gamma": 88.16}, "sites": [["Ag", "2i", 0.245, 0.1204, 0.5056], ["B", "2i", 0.1033, 0.5802, 0.6024], ["Se", "2i", 0.1013, 0.7085, 0.2771], ["Se", "2i", 0.2682, 0.6894, 0.7714]], "relaxed_in": "r²SCAN+rVV10", "starting_structure": "a calculated one from the Alexandria database"}, "ground_state": {"method": "r²SCAN+rVV10", "program": "our DFT code", "energy_above_hull_meV_per_atom": 117, "magnetic_order": "none"}, "notes_on_the_results": {"notes": ["The basins leave out 3% of the cell, where the density is under 0.001 electrons per bohr³.", "The remaining notes are on the crystal's structure and ground state.", "Another structure of this formula, one built by analogy with a form of CuBSe₂, in space group I-42d, lies 71 meV per atom below the crystal."]}, "run_times": {"this_property": ["Our DFT code, r²SCAN+rVV10 single point with Bader charges (8 atoms, 210 k-points): 12 s on 16 vCPUs (AMD EPYC)."]}}